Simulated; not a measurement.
{"formula": "Sr2SiO4", "space_group": "Pnma", "property": "relaxed structure and formation energy", "method": {"name": "r²SCAN", "program": "dft", "known_error": "On oxides and halides in our tests, it missed measured formation enthalpies by 0.07 eV per atom and volumes by 1% on average. Its competing phases and elements may have used one too. Put on one zero, their energies agreed within 0.13 meV per atom in nine of ten, but about one magnetic run in fifty ended in another state."}, "notes": ["A learned potential took the relaxation's first steps, and DFT finished it. No distortion of lower symmetry was looked for, except any that an order of spins or orbitals brings, so the crystal may be unstable against one.", "The hull is built from a list of measured and predicted phases of these elements, in the same method. Most of those were relaxed by a learned potential and then loosely by DFT, which in a few left the potential's cell as it was.", "A label such as Sr1 counts that element's sites, in the structure's order.", "The formation energy is relative to fcc Sr (ferromagnetic in r²SCAN, unlike the real metal; the moments lower that metal by about 8 meV per Sr atom), diamond Si and O₂ molecules.", "A real form can lie above another if it is made at high pressure or temperature. DFT can also misrank two forms, as r²SCAN puts rutile above anatase, and hcp Co above bcc.", "The gap in r²SCAN is typically 20 to 30% too narrow, by our tests."], "values": {"formation_energy_eV_per_atom": -3.29, "energy_above_hull_meV_per_atom": 6, "cohesive_energy_eV_per_atom": 6.09, "band_gap_eV": 5.33, "gap_is_direct": true, "least_direct_gap_eV": 5.33, "density_g_per_cm3": 4.56, "volume_Å3_per_atom": 13.9, "magnetic_order": "none", "dimensions_of_bonding": 3, "is_polar": false, "nearest_neighbours_Å": {"Si–O": 1.62, "Sr–O": 2.39}, "neighbours": {"Sr1": "9 O (7 at 2.51 to 2.65 and 2 at 3.05 Å)", "Sr2": "10 O (1 at 2.39 and 9 at 2.71 to 3.14 Å) and 1 Si at 3.07 Å [1 more O at 3.63 Å]", "Si": "4 O (1 at 1.62, 2 at 1.63 and 1 at 1.65 Å) [SiO₄ tetrahedron, angles 106 to 112°]", "O1": "1 Si at 1.62 Å and 4 Sr (1 at 2.39, 1 at 2.65 and 2 at 3.05 Å)", "O2": "1 Si at 1.65 Å and 5 Sr (1 at 2.56, 1 at 2.59 and 3 at 2.81 Å)", "O3": "1 Si at 1.63 Å and 5 Sr at 2.51 to 3.14 Å"}, "shortest_distances_of_other_pairs_Å": {"Sr–Sr": 3.6}, "lowest_mixture_of_other_formulas": [{"formula": "Sr3SiO5", "space_group": "P4/ncc", "share_of_atoms": 0.643, "formation_energy_eV_per_atom": -3.219, "structure_is_from": "the Materials Project"}, {"formula": "SrSiO3", "space_group": "C2/c", "share_of_atoms": 0.357, "formation_energy_eV_per_atom": -3.271, "structure_is_from": "the Materials Project"}], "energy_above_that_mixture_meV_per_atom": -53}, "measured": ["Measured: density 4.5 g/cm³ (orthorhombic, 298 K).", "Measured: density 4.506 g/cm³ (orthorhombic).", "Measured: formation enthalpy -2305 kJ/mol (orthorhombic, 298 K).", "Measured: formation enthalpy -2270.5 kJ/mol (298 K)."], "structure": {"cell": {"a": 7.075, "b": 5.603, "c": 9.818}, "sites": [["Sr", "4c", 0.0036, 0.25, 0.1964], ["Sr", "4c", 0.3449, 0.25, 0.925], ["Si", "4c", 0.2788, 0.25, 0.5796], ["O", "4c", 0.0072, 0.25, 0.9262], ["O", "4c", 0.1838, 0.25, 0.4263], ["O", "8d", 0.1986, 0.0121, 0.6553]], "relaxed_in": "r²SCAN", "before_relaxation": {"source": "a calculated one from the Materials Project", "space_group": "Pnma", "cell": {"a": 7.083, "b": 5.613, "c": 9.814}, "sites": [["Sr", "4c", 0.0023, 0.25, 0.1965], ["Sr", "4c", 0.3448, 0.25, 0.9247], ["Si", "4c", 0.279, 0.25, 0.5805], ["O", "4c", 0.0073, 0.25, 0.9271], ["O", "4c", 0.1816, 0.25, 0.4278], ["O", "8d", 0.2003, 0.0124, 0.6571]]}}, "notes_on_the_results": {"notes": ["Through its 9 O, Sr1 shares faces with 8 Sr, edges with 2 Sr and 3 Si, and corners with 5 Sr and 3 Si. Through its 10 O, Sr2 shares faces with 8 Sr and 1 Si, edges with 2 Sr and 3 Si, and corners with 9 Sr and 1 Si. Through its 4 O, Si shares a face with 1 Sr, edges with 6 Sr, and corners with 4 Sr.", "The crystal lies 6 meV per atom above another structure of this formula, one from the Materials Project in space group P2_1/c. That structure has a formation energy of −3.296 eV per atom and 14.0 Å³ per atom, and is listed with 28 atoms in its primitive cell. On its own mesh of k-points, that structure's gap is 5.4 eV in r²SCAN. The Materials Project or the COD lists a sample in that space group.", "The relaxed crystal is itself among the listed phases, one from the Materials Project, and the Materials Project or the COD lists a sample in its space group.", "No moments survive from a start with parallel spins.", "The band gap is direct, at Γ."]}, "run_times": {"relaxation_and_ground_state": ["r²SCAN single point (28 atoms, 24 k-points, spin-polarised): 25 s on 4 vCPUs (AMD EPYC).", "r²SCAN single point (28 atoms, 96 k-points): 10 s on 16 vCPUs (AMD EPYC).", "r²SCAN relaxation (28 atoms, 24 k-points, 4 steps): 8 s on 16 vCPUs (AMD EPYC).", "r²SCAN single point with band energies (28 atoms, 24 k-points, bands at 54 k-points): 11 s on 16 vCPUs (AMD EPYC).", "r²SCAN single point with band energies (28 atoms, 24 k-points, bands at 4 k-points): 14 s on 4 vCPUs (AMD EPYC).", "Together these used 10 vCPU-minutes."]}}